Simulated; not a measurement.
{"formula": "AgBi3O6", "space_group": "P2/m", "property": "surface energy and band edges", "of": {"face": "(1 0 -1)", "termination": "half a plane of Bi, with 2 O at 0.83 Å beneath it as cut"}, "method": {"name": "r²SCAN on a slab, with HSE06 for the band edges that are marked so", "program": "dft", "known_error": "In our tests on ten faces, ionisation energies were on average 0.4 eV off in HSE06 and 0.8 in r²SCAN, and up to 1.1 and 1.7 too low (MgO), and seven faces' affinities 0.3 and 0.4 eV off on average, and up to 0.9 and 1.2; the surface energy is untested."}, "notes": ["The cut leaves half of one plane on each side, and a face that ends in a whole plane can have very different values.", "The cut breaks 19.3 Bi–O (2.49 to 2.64 Å) bonds per nm², for the two new faces together.", "The slab is bare and stoichiometric. A learned potential (PET-OMat) chose its cut and starting positions, from which r²SCAN relaxed it, with its middle held. A reconstruction may have been missed.", "The remaining notes are on the crystal's structure and ground state.", "r²SCAN puts Cu's and Ag's filled d levels too high, so such a compound's gap is typically 0.8 to 1.5 eV too narrow, and can close."], "caution": "Some of these results are doubtful; see the notes after them.", "values": {"surface_energy_J_per_m2": 0.38, "ionisation_energy_eV": 5.49, "electron_affinity_eV": 4.7, "ionisation_energy_hse06_eV": 6.03, "electron_affinity_hse06_eV": 4.52, "gap_at_face_eV": 0.79, "tensile_surface_stress_averaged_over_directions_N_per_m": 0.2, "outer_atoms_move_out_from_slab_middle_A": {"Bi": -0.03}}, "structure": {"cell": {"a": 3.955, "b": 5.677, "c": 6.953, "beta": 101.26}, "sites": [["Ag", "1a", 0, 0, 0], ["Bi", "1c", 0, 0, 0.5], ["Bi", "2n", 0.3827, 0.5, 0.2371], ["O", "2l", 0.5, 0.2672, 0.5], ["O", "4o", 0.0799, 0.243, 0.8051]], "relaxed_in": "r²SCAN", "starting_structure": "a calculated one, made by putting other elements into a structure from the Materials Project or the Crystallography Open Database and relaxing it with the learned potential PET-OMat", "slab": {"atoms": 100, "thickness_A": 18.5, "surface_cell": {"a": 7.3, "b": 11.35, "gamma": 90.0}}}, "ground_state": {"method": "r²SCAN", "program": "dft", "energy_above_hull_meV_per_atom": 49, "magnetic_order": "none"}, "notes_on_the_results": {"notes": ["The surface stress isn't converged with thickness: a thinner slab gives 0.6 N/m.", "The values leave out spin–orbit coupling, which takes the crystal's gap from 0.79 to 0.79 eV, and can move both band edges.", "The remaining notes are on the crystal's structure and ground state.", "The crystal's relaxation began in space group P-1 with 10 atoms in the primitive cell, and ended within 0.03 Å of the higher symmetry of space group P2/m.", "Another structure of this formula, one from Alexandria in space group P2_1/c, lies 11 meV per atom below the crystal."]}, "run_times": {"this_property": ["The learned potential PET-OMat, first guess at the structure, which DFT may not use (10 atoms): 9 s on 4 vCPUs (Intel Xeon).", "The learned potential PET-OMat, screening and relaxations of candidate slabs, 3 runs (at most 128 atoms): from 78 s (1 face) to 10 min (13 faces) on 16 vCPUs, summing to 13 min.", "r²SCAN relaxation in a fixed cell (40 atoms, 16 k-points, cell with vacuum, 8 steps): 41 s on 16 vCPUs (AMD EPYC).", "r²SCAN single point (40 atoms, 25 k-points, cell with vacuum): 28 s on 16 vCPUs (AMD EPYC).", "r²SCAN single point, 2 runs: 20 s (10 atoms, 275 k-points) and 25 s (20 atoms, 120 k-points) on 4 vCPUs (Intel Xeon).", "r²SCAN relaxation in a fixed cell, 5 runs (cell with vacuum): from 77 s (60 atoms, 16 k-points, 6 steps) to 3.2 min (100 atoms, 8 k-points, 7 steps) on 16 vCPUs (Intel Xeon), summing to 11 min.", "r²SCAN single point, 12 runs: from 18 s (20 atoms, 135 k-points) to 2.4 min (50 atoms, 80 k-points, cell with vacuum) on 16 vCPUs (Intel Xeon), summing to 12 min.", "r²SCAN single point (10 atoms, 225 k-points): 12 s on 4 vCPUs (Intel Xeon).", "r²SCAN single point with band energies, 3 runs (cell with vacuum): from 66 s (60 atoms, 25 k-points, bands at 20 k-points) to 3.0 min (100 atoms, 12 k-points, bands at 14 k-points) on 16 vCPUs, summing to 6.1 min.", "r²SCAN single point with band energies, 2 runs (10 atoms, bands at 1 k-point): 8 s (112 k-points) and 9 s (140 k-points) on 4 vCPUs (Intel Xeon).", "HSE06 single point with band energies (10 atoms, 112 k-points, bands at 6 k-points): 34 s on 16 vCPUs (Intel Xeon).", "HSE06 single point, 3 runs (cell with vacuum): from 3.1 min (40 atoms, 9 k-points) to 5.5 min (60 atoms, 6 k-points) on 16 vCPUs (Intel Xeon), summing to 13 min.", "Together these used 15 vCPU-hours.", "These runs were for 4 cuts of its faces together."]}}